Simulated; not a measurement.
{"formula": "TaWO6", "space_group": "Fm-3m", "property": "relaxed structure and formation energy", "method": {"name": "r²SCAN", "program": "dft", "known_error": "On oxides and halides in our tests, it missed measured formation enthalpies by 0.07 eV per atom and volumes by 1% on average. Its competing phases and elements may have used one too. Put on one zero, their energies agreed within 0.13 meV per atom in nine of ten, but about one magnetic run in fifty ended in another state."}, "notes": ["A learned potential took the relaxation's first steps, and DFT finished it. No distortion of lower symmetry was looked for, except any that an order of spins or orbitals brings, so the crystal may be unstable against one.", "The values with spin–orbit coupling rest on a further run, with no atom moved and the spins started along c. All the others leave it out.", "The hull is built from a list of measured and predicted phases of these elements, in the same method. Most of those were relaxed by a learned potential and then loosely by DFT, which in a few left the potential's cell as it was.", "In our tests the cohesive energies of 22 transition metals missed by 0.4 eV per atom on average, and a compound carries its elements' errors in proportion.", "The states at the Fermi level are averaged over about 0.1 eV.", "The formation energy is relative to bcc Ta, bcc W and O₂ molecules.", "Our list of phases has no other structure of this formula, so none was compared.", "Without a U, r²SCAN can turn an insulating oxide or halide with moments into a metal.", "r²SCAN can give a metal moments that are too large, or that the real one lacks, and can choose the wrong order."], "structure": {"cell": {"a": 7.719}, "sites": [["Ta", "4a", 0, 0, 0], ["W", "4b", 0.5, 0.5, 0.5], ["O", "24e", 0.2544, 0, 0]], "relaxed_in": "r²SCAN", "before_relaxation": {"source": "a calculated one from the Alexandria database", "space_group": "Fm-3m", "cell": {"a": 7.817}, "sites": [["Ta", "4a", 0, 0, 0], ["W", "4b", 0.5, 0.5, 0.5], ["O", "24e", 0.2531, 0, 0]]}}, "values": {"formation_energy_eV_per_atom": -2.354, "energy_above_hull_meV_per_atom": 160, "cohesive_energy_eV_per_atom": 6.47, "band_gap_eV": 0.0, "states_at_fermi_level_per_eV_per_atom": 0.32, "unenhanced_sommerfeld_coefficient_mJ_per_K2_per_mol_of_atoms": 0.76, "density_g_per_cm3": 6.65, "volume_Å3_per_atom": 14.37, "magnetic_order": "ferromagnetic", "kind_of_order_is_decided_in_this_method": true, "net_moment_μB_per_formula_unit": 1.0, "formation_energy_with_spin_orbit_eV_per_atom": -2.344, "band_gap_with_spin_orbit_eV": 0.0, "states_at_fermi_level_with_spin_orbit_per_eV_per_atom": 0.32, "dimensions_of_bonding": 3, "is_polar": false, "nearest_neighbours_Å": {"W–O": 1.9, "Ta–O": 1.96}, "neighbours": {"Ta": "6 O at 1.96 Å [TaO₆ octahedron]", "W": "6 O at 1.90 Å [WO₆ octahedron]", "O": "1 W at 1.90 Å and 1 Ta at 1.96 Å (W–O–Ta 180°)"}, "shortest_distances_of_other_pairs_Å": {"Ta–W": 3.86}, "lowest_mixture_of_other_formulas": [{"formula": "Ta12WO33", "space_group": "C2", "share_of_atoms": 0.479, "formation_energy_eV_per_atom": -3.031, "structure_is_by_analogy": true}, {"formula": "WO3", "space_group": "Pbcn", "share_of_atoms": 0.458, "formation_energy_eV_per_atom": -2.313, "structure_is_from": "the Materials Project"}, {"formula": "O2", "space_group": "C2/m", "share_of_atoms": 0.062, "formation_energy_eV_per_atom": -0.028, "structure_is_from": "the Materials Project"}], "energy_above_that_mixture_meV_per_atom": 160}, "notes_on_the_results": {"notes": ["Through its 6 O, Ta shares corners with 6 W. Through its 6 O, W shares corners with 6 Ta."]}, "run_times": {"relaxation_and_ground_state": ["The learned potential PET-MAD, first guess at the structure, which DFT may not use (8 atoms): 9 s on 4 vCPUs (Intel Xeon).", "r²SCAN single point, 13 runs: from 3 s (8 atoms, 6×6×6 k-mesh, light settings) to 10 s (16 atoms, 108 k-points, spin-polarised, light settings) on 4 vCPUs, summing to 84 s.", "r²SCAN relaxation (8 atoms, 7×7×7 k-mesh, spin-polarised, 4 steps): 14 s on 4 vCPUs (Intel Xeon Platinum 8259CL).", "r²SCAN single point with band energies, 2 runs (8 atoms, 9×9×9 k-mesh, spin-polarised): 9 s (bands at 2 k-points) and 13 s (bands at 72 k-points) on 4 vCPUs (Intel Xeon).", "r²SCAN single point with density of states (8 atoms, 6×6×6 k-mesh, 12×12×12 k-mesh for the density of states, spin-polarised): 9 s on 4 vCPUs (Intel Xeon 6975P-C).", "r²SCAN+SOC single point with density of states (8 atoms, 6×6×6 k-mesh, 12×12×12 k-mesh for the density of states): 2.5 min on 4 vCPUs (Intel Xeon Platinum 8488C).", "Together these used 19 vCPU-minutes."]}}